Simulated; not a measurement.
{"formula": "LiMgIrH6", "space_group": "P-43m", "property": "Mössbauer parameters", "of": {"nucleus": "193Ir"}, "method": {"name": "r²SCAN", "program": "dft", "known_error": "These runs use's own PAW data, which differ from the ground state's."}, "notes": ["Spin–orbit coupling is left out, which can move the gradients at and beside Ir. In our tests it moved some heavy elements' by next to nothing, and Bi's in Bi₂Se₃ by over half.", "The remaining notes are on the crystal's structure and ground state.", "The gap in r²SCAN is typically 20 to 30% too narrow, by our tests."], "structure": {"cell": {"a": 6.641}, "sites": [["Li", "1a", 0, 0, 0], ["Li", "3d", 0.5, 0, 0], ["Mg", "1b", 0.5, 0.5, 0.5], ["Mg", "3c", 0, 0.5, 0.5], ["Ir", "4e", 0.2578, 0.2578, 0.2578], ["H", "12i", 0.2495, 0.2495, 0.506], ["H", "12i", 0.2516, 0.2516, 0.0095]], "relaxed_in": "r²SCAN", "starting_structure": "a calculated one from the Materials Project"}, "values": {"sites": {"Ir": {"isomer_shift_mm_per_s": 0.69, "quadrupole_splitting_mm_per_s": -0.18, "Vzz_1e21_V_per_m2": -1.2, "asymmetry": 0, "Vzz_axis": "along ⟨111⟩"}}}, "ground_state": {"method": "r²SCAN", "program": "dft", "energy_above_hull_meV_per_atom": 0, "magnetic_order": "none"}, "notes_on_the_results": {"notes": ["The parameters are for atoms at rest. Velocities are for the γ ray of 73 keV. The splitting has the sign of eQVzz, for the ground level's tabulated quadrupole moment Q of +751 mb (Stone, IAEA, INDC(NDS)-0833, 2021).", "By Löwdin's projections in the DFT code, Ir's d orbitals hold 8.20 electrons, and dxy + dx²−y² − (dxz + dyz)/2 − dz² is −0.01, with z along the axis of Vzz. These counts move charge from anions to cations, so they compare only between sites with like neighbours, and to about 0.03 electron. A positive imbalance makes Vzz more positive, but uneven p orbitals, which aren't counted, often outweigh it.", "The isomer shift is against Ir metal, from the density at the nucleus by a straight line that is fitted to the measured shifts of 7 sites. So few sites make the known error itself unsure, and five of them are complex ions, which we calculated in salts of our own choice."]}, "run_times": {"this_property": ["r²SCAN single point with electric field gradients (36 atoms, 128 k-points): 16 s on 4 vCPUs (Intel Xeon).", "r²SCAN single point (36 atoms, 128 k-points): 24 s on 4 vCPUs (Intel Xeon).", "Together these used 2.7 vCPU-minutes."]}}